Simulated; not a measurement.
{"material": "amorphous Ti₃₀Al₂₉Hf₂₅Sr₁₆ oxide", "family": "amorphous high-κ oxides", "design": {"base": "Al", "second": "Hf", "second_percent": 25, "third": "Ti", "third_percent": 30, "fourth": "Sr", "fourth_percent": 16, "nitrogen": 0}, "nominal_atomic_percent": {"Al": 10.76, "Hf": 9.28, "O": 62.89, "Sr": 5.94, "Ti": 11.13}, "method": "One cell of this glass, which learned potentials quenched from the melt and DFT then relaxed. One cell's values scatter about the glass's. Springs kept the hot anions from pairing. So fast a quench leaves more disorder than a real glass has, and the composition may really crystallise or unmix. VASP then calculated the cells in r²SCAN+rVV10 at one k-point, without spin. A cell counts as relaxed if no force is over 0.15 eV/Å. A learned potential proposes how the ions follow a strain or a field, and directions in which it slides are pinned. That can leave one cell's modulus a fifth too high. The moduli are Voigt's averages, an upper bound. Neighbours are counted within 1.32 times the cation's usual distance to its three nearest anions, and their means are over the cations. The mean bond length averages each kind of bond's median. The formation energy is from the elements' crystals and molecules, whose runs had their own cutoff and k-meshes, with no correction. The electrons' responses are plain r²SCAN's. The spectrum is of independent electrons on a finer mesh, with the empty bands raised by HSE06's shift. Tauc's line is fitted where α is 30,000 to 200,000 per cm, and no gap is given where it ends well below the cells' lowest transitions. The index is at 633 nm, from ε∞ in a finite field, with that spectrum's dispersion.", "check_against_measurements": {"summary": "Against measurements on dense films and bulk glasses of oxides and oxynitrides, this method's mean error, and its root-mean-square error in a change, were: density 1% low and 5% (45 cases); Young's modulus 18% low and 21% (29 cases); index 1% high and 3% (34 cases); dielectric constant κ 3% low and 37% (76 cases); Tauc gap 13% low and 23% (31 cases, and 1 with no value). Over amorphous materials of all sorts, they were 1% high and 2% for 50 bond lengths, and 1% high and 13% for 53 coordination numbers. No formation energy or thermal conductivity was compared.", "properties": {"density": {"bar": "met", "least_change_taken_as_resolved": "12%"}, "Young's modulus": {"bar": "missed, with an error in a change of 21% (23% among films), against a bar of 11% and 64% for predicting no change", "least_change_taken_as_resolved": "26%"}, "refractive index": {"bar": "missed, with an error in a change of 4.1% among films, against a bar of 3.5% and 19% for predicting no change", "least_change_taken_as_resolved": "7%"}, "dielectric constant κ": {"bar": "missed, with an error in a change of 37% (45% among films), against a bar of 15% and 90% for predicting no change", "least_change_taken_as_resolved": "57%"}, "Tauc gap": {"bar": "missed, with an error in a change of 23%, against a bar of 9% and 39% for predicting no change", "least_change_taken_as_resolved": "26%"}, "mean bond length": {"bar": "missed, with an error in a change of 2.7% among films, against a bar of 2% and 22% for predicting no change", "least_change_taken_as_resolved": "4%"}, "mean coordination number": {"bar": "missed, with an error in a change of 13% (15% among films), against a bar of 10% and 69% for predicting no change", "least_change_taken_as_resolved": "17%"}}}, "atoms_in_the_cell": {"Al": 10, "Hf": 9, "O": 61, "Sr": 6, "Ti": 11}, "density_g_per_cm3": 5.013, "youngs_modulus_gpa": 101.042, "mean_coordination": 5.556, "mean_bond_length_angstrom": 2.079, "formation_energy_ev_per_atom": -3.409, "static_dielectric_constant": 13.327, "refractive_index": 1.919, "tauc_gap_ev": 4.933, "bulk_modulus_gpa": 83.903, "shear_modulus_gpa": 38.884, "electronic_dielectric_constant": 3.566, "hse06_gap_between_levels_at_gamma_ev": 4.743, "failures": [], "structure_from_the_learned_potential": {"cubic_cell_side_angstrom": 10.926, "positions_angstrom": {"Al": [[0.021, 10.858, 1.018], [9.934, 6.331, 9.006], [0.072, 7.684, 1.063], [2.699, 8.192, 1.808], [9.499, 0.699, 6.264], [2.672, 0.098, 10.032], [0.957, 6.273, 3.34], [7.994, 2.787, 5.116], [2.522, 4.19, 6.6], [5.599, 1.713, 10.525]], "Hf": [[4.466, 9.267, 7.375], [1.257, 6.821, 6.682], [5.395, 9.833, 0.182], [3.262, 0.898, 2.056], [9.132, 6.042, 5.57], [4.715, 9.03, 3.553], [9.939, 4.874, 0.598], [7.319, 8.047, 8.527], [0.741, 2.176, 4.684]], "O": [[1.752, 0.239, 0.7], [5.708, 4.659, 2.491], [8.09, 4.374, 5.869], [6.289, 3.175, 0.278], [5.288, 2.264, 8.878], [3.457, 6.872, 10.096], [10.643, 6.219, 2.07], [6.68, 1.594, 4.739], [5.345, 7.459, 7.943], [8.612, 10.246, 5.599], [1.278, 9.885, 9.355], [8.73, 7.686, 4.187], [2.401, 5.115, 8.091], [0.006, 3.396, 3.156], [8.133, 6.346, 8.909], [0.713, 0.254, 5.232], [2.254, 5.18, 2.765], [5.148, 5.01, 9.158], [3.854, 9.648, 9.47], [2.289, 2.154, 3.436], [10.254, 9.239, 1.396], [1.341, 7.97, 2.917], [4.014, 7.357, 2.624], [0.667, 7.259, 8.786], [9.057, 9.143, 8.762], [1.676, 7.968, 0.404], [6.605, 0.293, 10.56], [6.06, 7.613, 4.365], [9.909, 4.585, 9.536], [9.981, 6.892, 10.754], [10.204, 0.496, 10.453], [6.253, 10.13, 4.577], [3.904, 8.815, 5.481], [8.234, 0.72, 2.49], [0.799, 3.908, 0.547], [5.235, 1.226, 2.367], [10.791, 0.835, 2.517], [6.581, 9.393, 6.987], [5.222, 0.407, 7.087], [4.143, 0.749, 0.061], [1.103, 8.598, 5.787], [10.429, 0.688, 7.731], [1.108, 3.199, 6.316], [2.606, 5.668, 5.637], [0.128, 6.153, 4.863], [9.091, 3.002, 1.016], [10.263, 6.096, 7.2], [3.141, 10.523, 3.81], [8.056, 3.304, 3.361], [2.902, 10.733, 6.961], [7.867, 7.284, 6.522], [7.986, 5.382, 1.15], [3.867, 3.079, 6.576], [3.143, 2.858, 1.25], [3.739, 9.622, 1.588], [9.603, 1.931, 4.949], [2.861, 7.825, 7.716], [7.976, 1.601, 6.841], [6.534, 8.368, 10.389], [2.598, 1.51, 8.939], [6.252, 9.596, 2.133]], "Sr": [[7.925, 7.782, 1.461], [10.424, 9.49, 3.906], [0.564, 2.812, 9.055], [4.56, 5.653, 4.258], [4.283, 4.922, 0.559], [7.265, 4.021, 8.711]], "Ti": [[6.795, 0.308, 6.179], [2.264, 10.04, 5.471], [1.709, 3.576, 2.106], [2.095, 8.144, 9.438], [6.627, 0.439, 3.13], [4.029, 6.174, 8.543], [10.369, 10.357, 9.027], [4.001, 1.716, 7.745], [7.118, 3.919, 1.781], [7.393, 8.496, 5.215], [9.45, 2.182, 2.554]]}}, "structure_relaxed_by_dft": {"cubic_cell_side_angstrom": 10.895, "positions_angstrom": {"Al": [[0.031, 10.844, 1.046], [9.9, 6.313, 8.987], [0.103, 7.649, 1.08], [2.711, 8.159, 1.795], [9.633, 0.643, 6.167], [2.665, 0.12, 9.998], [0.978, 6.228, 3.343], [7.976, 2.758, 5.128], [2.5, 4.177, 6.54], [5.607, 1.704, 10.473]], "Hf": [[4.448, 9.272, 7.361], [1.235, 6.777, 6.673], [5.387, 9.808, 0.212], [3.247, 0.896, 2.05], [9.088, 6.02, 5.553], [4.685, 9.019, 3.576], [9.919, 4.848, 0.601], [7.285, 8.016, 8.523], [0.734, 2.157, 4.616]], "O": [[1.752, 0.26, 0.694], [5.684, 4.663, 2.457], [8.041, 4.355, 5.872], [6.273, 3.167, 0.273], [5.315, 2.254, 8.826], [3.455, 6.846, 10.037], [10.63, 6.175, 2.07], [6.668, 1.577, 4.739], [5.321, 7.458, 7.904], [8.604, 10.205, 5.581], [1.265, 9.887, 9.333], [8.659, 7.638, 4.162], [2.338, 5.154, 7.996], [0.015, 3.409, 3.13], [8.1, 6.321, 8.909], [0.536, 0.257, 5.322], [2.274, 5.163, 2.726], [5.13, 4.982, 9.057], [3.832, 9.627, 9.446], [2.313, 2.158, 3.429], [10.252, 9.216, 1.399], [1.343, 7.922, 2.886], [4.027, 7.343, 2.621], [0.642, 7.263, 8.753], [9.013, 9.115, 8.774], [1.69, 7.95, 0.389], [6.614, 0.284, 10.53], [5.994, 7.602, 4.419], [9.868, 4.561, 9.505], [9.969, 6.864, 10.737], [10.168, 0.52, 10.463], [6.225, 10.101, 4.59], [3.85, 8.829, 5.484], [8.258, 0.665, 2.501], [0.814, 3.881, 0.508], [5.218, 1.185, 2.39], [10.81, 0.847, 2.563], [6.573, 9.383, 7.0], [5.197, 0.409, 7.033], [4.149, 0.75, 0.057], [1.065, 8.579, 5.779], [10.366, 0.709, 7.757], [1.098, 3.171, 6.261], [2.564, 5.646, 5.555], [0.107, 6.167, 4.848], [9.065, 2.981, 1.027], [10.216, 6.058, 7.188], [3.027, 10.485, 3.805], [8.014, 3.288, 3.359], [2.854, 10.719, 6.962], [7.866, 7.276, 6.528], [7.983, 5.377, 1.169], [3.871, 3.104, 6.546], [3.159, 2.844, 1.232], [3.724, 9.611, 1.603], [9.571, 1.939, 4.878], [2.838, 7.82, 7.675], [8.017, 1.603, 6.796], [6.483, 8.322, 10.378], [2.61, 1.543, 8.913], [6.239, 9.555, 2.151]], "Sr": [[7.931, 7.77, 1.439], [10.392, 9.395, 3.891], [0.516, 2.778, 8.988], [4.568, 5.615, 4.253], [4.287, 4.896, 0.504], [7.295, 3.989, 8.633]], "Ti": [[6.835, 0.31, 6.195], [2.213, 10.009, 5.484], [1.72, 3.562, 2.065], [2.084, 8.14, 9.396], [6.63, 0.426, 3.143], [4.012, 6.168, 8.475], [10.314, 10.345, 9.037], [4.007, 1.728, 7.709], [7.104, 3.915, 1.776], [7.365, 8.478, 5.221], [9.411, 2.167, 2.574]]}}, "run_times": ["melt and quench on the learned potential PET-MAD-S 1.6 (with VASP's single points, to correct its pressure), 6 runs (97 to 102 atoms): 5,466 to 10,086 s each on 4 vCPUs (AMD EPYC).", "r²SCAN+rVV10 relaxation in VASP, 6 runs (97 to 102 atoms): 583 to 1,266 s each on 16 vCPUs (AMD EPYC, Intel Xeon).", "r²SCAN response to a field in VASP, 4 runs (97 to 102 atoms): 1,884 to 3,093 s each on 16 vCPUs (AMD EPYC).", "r²SCAN+rVV10 force constants in VASP, 4 runs (97 to 102 atoms): 582 to 1,030 s each on 16 vCPUs (AMD EPYC, Intel Xeon).", "r²SCAN+rVV10 elastic constants in VASP, 5 runs (97 to 102 atoms): 873 to 1,370 s each on 16 vCPUs (AMD EPYC, Intel Xeon).", "HSE06 levels in VASP, 4 runs (97 to 102 atoms): 188 to 259 s each on 16 vCPUs (AMD EPYC, Intel Xeon).", "r²SCAN optical spectrum in VASP, 4 runs (97 to 102 atoms): 621 to 990 s each on 16 vCPUs (AMD EPYC, Intel Xeon).", "r²SCAN+rVV10 elastic constants in VASP, with no result: 1,603 s on 16 vCPUs (AMD EPYC)."]}